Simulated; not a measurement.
{"formula": "Cd2AuGaTe4", "space_group": "I-42m", "property": "electric field gradients and quadrupole couplings", "method": {"name": "r²SCAN+rVV10", "program": "dft", "known_error": "These runs use's own PAW data, which differ from the ground state's."}, "notes": ["The gradients are for atoms at rest. Vzz is the tensor's principal value of largest size. A coupling is the size of eQVzz/h, for the isotope's tabulated quadrupole moment Q (Stone, IAEA, INDC(NDS)-0833, 2021).", "Spin–orbit coupling is left out, which can move the gradients at and beside Au and Te. In our tests it moved some heavy elements' by next to nothing, and Bi's in Bi₂Se₃ by over half.", "The remaining notes are on the crystal's structure and ground state.", "The ground state's two gaps alone don't show whether spin–orbit coupling has inverted the bands.", "Without spin–orbit coupling, a narrow gap in r²SCAN+rVV10 of a compound of Sb, Te, Hg or Tl can be too wide as well as too narrow.", "With spin–orbit coupling a gap in r²SCAN+rVV10 is usually too narrow, unless the bands are inverted, so it needn't be nearer the real one than the gap without."], "structure": {"cell": {"a": 6.36, "c": 12.644}, "sites": [["Au", "2a", 0, 0, 0], ["Cd", "4d", 0, 0.5, 0.25], ["Ga", "2b", 0, 0, 0.5], ["Te", "8i", 0.2571, 0.2571, 0.1168]], "relaxed_in": "r²SCAN+rVV10", "starting_structure": "a guess, made by putting other elements into a known structure and scaling its cell"}, "values": {"sites": {"Au": {"Vzz_1e21_V_per_m2": 5.81, "asymmetry": 0.0, "Vzz_axis": "along c", "isotope": "197Au", "quadrupole_coupling_size_MHz": 76.8, "highest_NQR_line_MHz": 38.4}, "Cd": {"Vzz_1e21_V_per_m2": -1.49, "asymmetry": 0.0}, "Ga": {"Vzz_1e21_V_per_m2": 0.134, "asymmetry": 0.0, "isotope": "69Ga", "quadrupole_coupling_size_MHz": 0.556, "highest_NQR_line_MHz": 0.278}, "Te": {"Vzz_1e21_V_per_m2": 19.7, "asymmetry": 0.13}}}, "ground_state": {"method": "r²SCAN+rVV10", "program": "dft", "energy_above_hull_meV_per_atom": 42, "magnetic_order": "none"}, "notes_on_the_results": {"notes": ["By Löwdin's projections in the DFT code, Au's d orbitals hold 9.83 electrons, and dxy + dx²−y² − (dxz + dyz)/2 − dz² is +0.01, with z along the axis of Vzz. These counts move charge from anions to cations, so they compare only between sites with like neighbours, and to about 0.03 electron. A positive imbalance makes Vzz more positive, but uneven p orbitals, which aren't counted, often outweigh it.", "The gradient at Au is less sure than the known error says. Those of linear gold(I) were 11 to 38% too small, and those of square-planar gold(III) up to 1.9 mm/s off, most of all where the measured one is near zero."]}, "run_times": {"this_property": ["r²SCAN+rVV10 single point with electric field gradients (8 atoms, 147 k-points): 13 s on 4 vCPUs (Intel Xeon).", "r²SCAN+rVV10 single point (8 atoms, 147 k-points): 42 s on 4 vCPUs (Intel Xeon).", "Together these used 3.7 vCPU-minutes."]}}